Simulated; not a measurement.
{"molecule": "P(NMe2)3", "what": "How tris(dimethylamino)phosphine ionises, takes up an electron and breaks into ions, in the gas", "formula": "C6H18N3P", "ligands": {"NMe2": "dimethylamido"}, "about": "Each species is calculated as one molecule in vacuum, in its lowest form found. Molecules are chosen to fill series, and some have never been made.", "series": ["The ions of M(NMe2)3, in the gas", "The ions of PX3, in the gas", "The ions of PH₃₋ₙ(NMe2)ₙ, in the gas", "The ions of P(NMe2)ₙ, in the gas", "Ions by the loss of NMe2 from M(NMe2)3, in the gas", "Ions by the loss of X from PX3, in the gas", "Ions by the loss of NMe2 from P(NMe2)ₙ, in the gas"], "method": {"program": "PySCF 2.15.1, with density fitting. Our own code converges most of its orbitals, by direct minimisation, moves the atoms, and does some of its sums in a faster order.", "structures": "Relaxed in ωB97X-D3(BJ) and def2-TZVP (def2-SVP on C and H past 12 atoms), with core potentials beyond Kr, and with diffuse s and p functions for an anion. Differences of its forces gave the harmonic vibrations. Hirshfeld's charges and spins rest on spherical, spin-restricted Hartree–Fock atoms in their ground configurations, with fractional fillings.", "search": "A neutral's shapes, conformers and spins were searched with the learned potential OrbMol-v2, and then with DFT. Each ion was relaxed in its likely spins, first in def2-SVP, from the neutral's structure, from forms that the potential proposed and, with up to 8 atoms, from stretched and bent ones. NMe2⁺ also started with a hydrogen moved on to the radical's N, O or S. An ion is given in the lowest form that any start reached, even if its bonds changed. Other isomers weren't searched for, and may lie lower.", "energies": "Differences of single points on those structures, with all electrons and scalar relativity (X2C), in x2c-TZVPPall with diffuse s, p and d functions (on H, x2c-TZVPall with a diffuse s). Each electronic state is the lowest found in ωB97X-D3(BJ), and the other methods start from it. Open shells are unrestricted, and so is a singlet where that was found to lower it. The main method is ωB97M-V, whose VV10 term is added after convergence, and B2GP-PLYP is a double hybrid. Each species has the spin that is lowest in ωB97M-V, unless all three other functionals put another lower. PBE0, and r²SCAN more so, tend to spread a hole or an extra electron too widely, which makes such ions too stable. An anion counts only if it holds its electron, in ωB97M-V and at its own structure, since the energy of one that doesn't depends on the basis.", "CCSD(T)": "On BHandHLYP's determinant of the same state, in x2c-QZVPPall with diffuse s to f functions (on H, x2c-TZVPPall with diffuse s and p). The empty orbitals are cut to the natural ones with fillings over about 10⁻⁴, and MP2 adds the rest. The valence is correlated, with the outer core of groups 1 to 12 and the filled d shell of groups 13 and 14. It isn't extrapolated to a complete basis.", "shared_terms": "Every method's value includes the same spin–orbit shift, from two-component X2C with Boettger's screening, in a split-valence basis, with 30% exact and 70% non-collinear Slater exchange, whose spin part is scaled where a transition metal's spin would otherwise change. In tests that scaling itself lowered a state by up to 0.14 eV (2% of an ionisation energy), and which states had it isn't recorded. The shift can also miss much of a degenerate level's lowering, which matters most in small radicals of heavy metals. Adiabatic values and thresholds are for 0 K, with the same unscaled zero-point energies. Vertical ones have none. An affinity is positive where the anion lies below the neutral.", "neutrals_whose_search_was_refined_in_PBE0-D3(BJ)_in_dft": ["P(NMe2)3", "P(NMe2)2", "NMe2"]}, "checks_against_measurements": ["On 58 measured vertical ionisation energies of main-group molecules (all closed-shell, and mostly halides, hydrides and organics), ωB97M-V is off by a mean of 0.14 eV (1.3%), which passes the limit of 3% that was set beforehand, as do its trends. It had no case like this one, so this counts as unchecked.", "On 34 measured adiabatic ionisation energies of main-group molecules (mostly small hydrides, halides and alkyls, and none of Ga, In, Sn or Zn), ωB97M-V is off by a mean of 0.16 eV (1.6%), which passes the limit of 3% that was set beforehand, as do its trends. It had no case like this one, so this counts as unchecked.", "On 16 measured thresholds of dissociative ionisation (of halomethanes, three hydrides and three carbonyls), ωB97M-V is off by a mean of 0.25 eV (2.1%), which passes the limit of 3% that was set beforehand, as do its trends. It had no case like this one, so this counts as unchecked.", "Vertical affinities and the other thresholds have no check of their own."], "check_of_the_search": "120 of these molecules, of up to 25 atoms, were drawn at random and calculated again from other starts, with twice the search. Of 63 main-group ones, 59 kept their ionisation energies and adiabatic affinity within 0.05 eV (about 0.5% of an ionisation energy), and in 1 a value changed by over 0.2 eV or only one search found the ion. Of 57 with a transition metal, 54 kept their ionisation energies and adiabatic affinity within 0.05 eV (about 0.5% of an ionisation energy), and in none a value changed by over 0.2 eV or only one search found the ion.", "check_in_a_second_code": "Psi4 1.11 repeated ωB97M-V's single points for 56 small molecules drawn at random, from its own first guess and with no search for the electronic state. Of 99 adiabatic ionisation energies and affinities, 88 agree within 0.02 eV (about 0.2% of an ionisation energy, or 1% of an affinity), and 9 differ by over 0.1 eV. In 8 of those Psi4's total energies are the higher, as they would be if it stopped in a higher state. The median difference is 0.3 meV. ", "ionisation": {"vertical_ionisation_energy": {"eV": {"ωB97M-V": 7.56, "PBE0-D3(BJ)": 7.34, "r²SCAN-D4": 7.12, "B2GP-PLYP-D3(BJ)": 7.5, "CCSD(T)": 7.6}, "agreement": "They agree on its sign, and span 0.48 eV (6% of ωB97M-V's).", "of_which_eV": {"spin–orbit": 0.0}}, "adiabatic_ionisation_energy": {"eV": {"ωB97M-V": 6.8, "PBE0-D3(BJ)": 6.53, "r²SCAN-D4": 6.43, "B2GP-PLYP-D3(BJ)": 6.62, "CCSD(T)": 6.78}, "agreement": "They agree on its sign, and span 0.37 eV (5% of ωB97M-V's).", "of_which_eV": {"zero-point": 0.02, "spin–orbit": 0.0}}, "the_ion's_relaxation_from_the_neutral's_structure_in_ωB97M-V_eV": -0.79, "the_orbital_that_is_emptied_in_ωB97M-V": {"percent_on": {"N 2p": 48, "P 3p": 24, "H 1s": 10, "P 3s": 8, "C 2p": 5}, "rms_radius_Å": 1.8, "without_that_electron_it_is_a": "doublet"}}, "attachment": {"notes": ["At the neutral's structure, P(NMe2)3⁻ isn't bound in these calculations, so no vertical affinity is given.", "No form of P(NMe2)3⁻ was found that holds its electron and lies less than 1 eV above P(NMe2)3, in ωB97X-D3(BJ) and without zero-point energy."]}, "breaking": {"a_threshold_is": "The least energy that an electron has to bring, for two parts at rest in their lowest forms. An ion can appear later than that, since no barrier or rate of breaking is calculated, and attachment happens only at the molecule's resonances, which aren't calculated either. A negative threshold means that the step gives out energy. To break a bond into neutrals or an ion pair, an electron usually has to excite the molecule first, which can take several eV more than the energy given. Only the breaks that are listed were calculated, and another, such as one within a ligand or the loss of H2 or HX, may need less.", "breaks": [{"parts": [{"species": "P(NMe2)2", "name": "bis(dimethylamido)phosphorus", "spins": {"P(NMe2)2": "doublet", "P(NMe2)2⁺": "singlet", "P(NMe2)2⁻": "singlet"}, "in_ωB97M-V_eV": {"adiabatic ionisation energy": 5.43, "adiabatic electron affinity": 0.61}}, {"species": "NMe2", "name": "dimethylaminyl radical", "spins": {"NMe2": "doublet", "NMe2⁺": "singlet", "NMe2⁻": "singlet"}, "in_ωB97M-V_eV": {"adiabatic ionisation energy, to NMe2⁺ (rearranged)": 5.76, "adiabatic electron affinity": 0.47}, "notes": ["NMe2⁺ has 1 stretched or broken C–H bond (1.97 Å) and 1 new N–H contact at a bonding distance (1.02 Å).", "In the search's def2-SVP, the lowest form with the neutral's bonds is a triplet 3.2 eV higher, which may not be a minimum."]}], "thresholds": [{"bond dissociation energy at 0 K": "P(NMe2)3 → P(NMe2)2 + NMe2", "eV": {"ωB97M-V": 2.97, "PBE0-D3(BJ)": 2.78, "r²SCAN-D4": 2.59, "B2GP-PLYP-D3(BJ)": 2.91, "CCSD(T)": 3.01}, "agreement": "They agree on its sign, and span 0.42 eV (14% of ωB97M-V's).", "of_which_eV": {"zero-point": -0.2, "spin–orbit": 0.0}}, {"dissociative ionisation": "e⁻ + P(NMe2)3 → P(NMe2)2⁺ + NMe2 + 2 e⁻", "eV": {"ωB97M-V": 8.4, "PBE0-D3(BJ)": 8.33, "r²SCAN-D4": 8.13, "B2GP-PLYP-D3(BJ)": 8.31, "CCSD(T)": 8.44}, "agreement": "They agree on its sign, and span 0.31 eV (4% of ωB97M-V's).", "of_which_eV": {"zero-point": -0.1, "spin–orbit": 0.0}, "dissociation_energy_of_P(NMe2)3⁺_into_these_in_ωB97M-V_eV": 1.6}, {"dissociative ionisation": "e⁻ + P(NMe2)3 → P(NMe2)2 + NMe2⁺ (rearranged) + 2 e⁻", "eV": {"ωB97M-V": 8.73, "PBE0-D3(BJ)": 8.66, "r²SCAN-D4": 8.59, "B2GP-PLYP-D3(BJ)": 8.64, "CCSD(T)": 8.75}, "agreement": "They agree on its sign, and span 0.16 eV (2% of ωB97M-V's).", "of_which_eV": {"zero-point": -0.05, "spin–orbit": 0.0}, "dissociation_energy_of_P(NMe2)3⁺_into_these_in_ωB97M-V_eV": 1.93}, {"dissociative attachment": "e⁻ + P(NMe2)3 → P(NMe2)2⁻ + NMe2", "eV": {"ωB97M-V": 2.37, "PBE0-D3(BJ)": 2.27, "r²SCAN-D4": 2.11, "B2GP-PLYP-D3(BJ)": 2.39, "CCSD(T)": 2.37}, "agreement": "They agree on its sign, and span 0.28 eV (12% of ωB97M-V's).", "of_which_eV": {"zero-point": -0.27, "spin–orbit": 0.0}}, {"dissociative attachment": "e⁻ + P(NMe2)3 → P(NMe2)2 + NMe2⁻", "eV": {"ωB97M-V": 2.5, "PBE0-D3(BJ)": 2.38, "r²SCAN-D4": 2.19, "B2GP-PLYP-D3(BJ)": 2.45, "CCSD(T)": 2.5}, "agreement": "They agree on its sign, and span 0.31 eV (12% of ωB97M-V's).", "of_which_eV": {"zero-point": -0.27, "spin–orbit": 0.0}}, {"ion pair": "e⁻ + P(NMe2)3 → P(NMe2)2⁺ + NMe2⁻ + e⁻", "eV": {"ωB97M-V": 7.93, "PBE0-D3(BJ)": 7.93, "r²SCAN-D4": 7.73, "B2GP-PLYP-D3(BJ)": 7.85, "CCSD(T)": 7.93}, "agreement": "They agree on its sign, and span 0.20 eV (3% of ωB97M-V's).", "of_which_eV": {"zero-point": -0.18, "spin–orbit": 0.0}}]}], "notes": ["In ωB97M-V the lowest dissociative ionisation here is e⁻ + P(NMe2)3 → P(NMe2)2⁺ + NMe2 + 2 e⁻, at 8.40 eV. It's the lowest in the other methods too.", "In ωB97M-V the lowest dissociative attachment here is e⁻ + P(NMe2)3 → P(NMe2)2⁻ + NMe2, at 2.37 eV. It's the lowest in the other methods too."]}, "structures": [{"species": "P(NMe2)3", "spin": "singlet", "in_ωB97X-D3(BJ)": {"parts": [{"part": "P", "count": 1, "Hirshfeld_charge_e": 0.21}, {"part": "NMe2", "count": 1, "distances_Å": {"P–N": 1.734}, "Hirshfeld_charge_e": -0.08}, {"part": "NMe2", "count": 2, "distances_Å": {"P–N": 1.694}, "Hirshfeld_charge_e": -0.07}], "angles_degrees": {"N–P–N": [98, 110]}, "zero_point_energy_eV": 6.84, "atoms_Å": "P 0.000 0.000 0.000; C -2.059 -1.019 1.374; N -1.384 0.225 1.020; C -1.109 1.016 2.215; H -2.291 -1.600 0.473; H -3.004 -0.786 1.891; H -1.451 -1.657 2.047; H -0.450 0.487 2.933; H -2.058 1.241 2.729; H -0.626 1.964 1.945; C -2.013 -0.221 -1.913; N -0.793 -0.721 -1.311; C -0.004 -1.569 -2.183; H -1.812 0.429 -2.787; H -2.586 0.353 -1.173; H -2.641 -1.062 -2.258; H -0.581 -2.460 -2.488; H 0.314 -1.043 -3.105; H 0.899 -1.907 -1.653; C 1.659 1.990 -0.715; N 0.306 1.631 -0.338; C -0.701 2.588 -0.753; H 1.778 2.090 -1.812; H 1.948 2.954 -0.258; H 2.359 1.218 -0.363; H -1.685 2.283 -0.375; H -0.758 2.684 -1.855; H -0.469 3.588 -0.342"}}, {"species": "P(NMe2)3⁺", "spin": "doublet", "⟨S²⟩_in_ωB97M-V": 0.76, "starts_relaxed": {"by the learned potential": 28, "by DFT": 2}, "in_ωB97X-D3(BJ)": {"parts": [{"part": "P", "count": 1, "Hirshfeld_charge_e": 0.42, "Hirshfeld_spin": 0.44}, {"part": "NMe2", "count": 3, "distances_Å": {"P–N": 1.638}, "Hirshfeld_charge_e": 0.2, "Hirshfeld_spin": 0.19}], "angles_degrees": {"N–P–N": [110]}, "zero_point_energy_eV": 6.865, "atoms_Å": "P 0.000 0.000 0.000; C -2.182 -1.013 1.330; N -0.973 -0.192 1.303; C -0.480 0.272 2.602; H -2.517 -1.227 0.309; H -2.977 -0.461 1.856; H -2.004 -1.962 1.862; H -0.282 -0.580 3.271; H -1.228 0.930 3.070; H 0.454 0.839 2.472; C -1.049 -0.484 -2.493; N -0.507 -0.962 -1.223; C -0.190 -2.391 -1.154; H -0.316 -0.609 -3.306; H -1.324 0.574 -2.413; H -1.950 -1.067 -2.741; H -1.110 -2.983 -1.280; H 0.526 -2.669 -1.943; H 0.254 -2.634 -0.178; C 1.073 2.037 -1.333; N -0.016 1.566 -0.473; C -0.903 2.595 0.064; H 0.657 2.517 -2.233; H 1.704 2.764 -0.799; H 1.702 1.191 -1.645; H -1.730 2.132 0.615; H -1.318 3.182 -0.771; H -0.356 3.277 0.734"}}], "run_times": ["ωB97X-D3(BJ) relaxations of a neutral species, with its vibrations, and its single points in four functionals and with spin–orbit coupling, and its ions at that structure, its Hartree–Fock orbitals and its dipole in small fields, in PySCF (28 atoms): 1,269 s on 16 vCPUs (AMD EPYC).", "CCSD(T) in a quadruple-zeta basis, in PySCF, 3 runs (28 atoms): 2,186 to 17,098 s each on 60 vCPUs (Intel Xeon).", "CCSD(T) in a quadruple-zeta basis, in PySCF, with no result as it ran out of memory, 2 runs: 739 to 5,002 s each on 60 vCPUs (Intel Xeon).", "search over the ions' shapes, conformers and spins, with the learned potential OrbMol-v2, 3 runs (9 to 28 atoms): 78 to 281 s each on 4 vCPUs (AMD EPYC).", "ωB97X-D3(BJ) relaxations of a cation, with its vibrations, and its single points in four functionals and with spin–orbit coupling, in PySCF (28 atoms): 2,011 s on 16 vCPUs (AMD EPYC).", "ωB97X-D3(BJ) relaxations of an anion, in PySCF (28 atoms): 250 s on 16 vCPUs (AMD EPYC).", "ωB97X-D3(BJ) relaxations of a neutral species, with its vibrations, and its single points in four functionals and with spin–orbit coupling, and its ions at that structure, its Hartree–Fock orbitals and its dipole in small fields, in PySCF (19 atoms): 806 s on 8 vCPUs (AMD EPYC).", "CCSD(T) in a quadruple-zeta basis, in PySCF, 5 runs (19 atoms): 582 to 5,293 s each on 16 vCPUs (AMD EPYC).", "ωB97X-D3(BJ) relaxations of a cation, with its vibrations, and its single points in four functionals and with spin–orbit coupling, in PySCF (19 atoms): 710 s on 8 vCPUs (AMD EPYC).", "ωB97X-D3(BJ) relaxations of an anion, with its vibrations, and its single points in four functionals and with spin–orbit coupling, in PySCF (19 atoms): 673 s on 8 vCPUs (AMD EPYC).", "ωB97X-D3(BJ) relaxations of a neutral species, with its vibrations, and its single points in four functionals and with spin–orbit coupling, and its ions at that structure, its Hartree–Fock orbitals and its dipole in small fields, in PySCF (9 atoms): 333 s on 4 vCPUs (AMD EPYC).", "CCSD(T) in a quadruple-zeta basis, in PySCF, 3 runs (9 atoms): 47 to 250 s each on 4 vCPUs (AMD EPYC, Intel Xeon).", "ωB97X-D3(BJ) relaxations of a cation, with its vibrations, and its single points in four functionals and with spin–orbit coupling, in PySCF (9 atoms): 185 s on 4 vCPUs (Intel Xeon).", "ωB97X-D3(BJ) relaxations of an anion, with its vibrations, and its single points in four functionals and with spin–orbit coupling, in PySCF (9 atoms): 236 s on 4 vCPUs (AMD EPYC)."]}